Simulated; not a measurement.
{"formula": "CaMg5Cl12", "space_group": "C2/m", "property": "relaxed structure and formation energy", "method": {"name": "r²SCAN+rVV10", "program": "dft", "known_error": "On layered crystals in our tests, it missed measured formation enthalpies by 0.08 eV per atom and volumes by 1.9% on average. Its competing phases and elements may have used any of our builds. Put on one zero, their energies agreed within 0.13 meV per atom in nine of ten, but about one magnetic run in fifty ended in another state."}, "notes": ["A learned potential took the relaxation's first steps, and DFT finished it. No distortion of lower symmetry was looked for, except any that an order of spins or orbitals brings, so the crystal may be unstable against one.", "The hull is built from a list of measured and predicted phases of these elements, in the same method. Most of those were relaxed by a learned potential and then loosely by DFT, which in a few left the potential's cell as it was.", "A label such as Mg1 counts that element's sites, in the structure's order.", "The formation energy is relative to fcc Ca, hcp Mg and Cl₂ molecules.", "Our list of phases has no other structure of this formula, so none was compared.", "The gap of a halide in r²SCAN+rVV10 is typically 25 to 35% too narrow, by our tests."], "caution": "Some of these results are doubtful; see the notes after them.", "values": {"formation_energy_eV_per_atom": -2.309, "energy_above_hull_meV_per_atom": 17, "cohesive_energy_eV_per_atom": 3.81, "band_gap_eV": 6.2, "density_g_per_cm3": 2.36, "volume_Å3_per_atom": 22.97, "magnetic_order": "none", "dimensions_of_bonding": 2, "is_polar": false, "nearest_neighbours_Å": {"Mg–Cl": 2.5, "Ca–Cl": 2.69}, "neighbours": {"Ca": "6 Cl at 2.69 Å [CaCl₆ octahedron, angles 85 to 95°]", "Mg1, Mg2 and Mg3": "6 Cl at 2.50 to 2.53 Å [MgCl₆ octahedron, angles 85 to 95°]", "Cl1 and Cl3": "3 Mg at 2.52 to 2.53 Å", "Cl2 and Cl4": "2 Mg at 2.50 Å and 1 Ca at 2.69 Å"}, "shortest_distances_of_other_pairs_Å": {"Mg–Mg": 3.7, "Ca–Mg": 3.7}, "lowest_mixture_of_other_formulas": [{"formula": "MgCl2", "space_group": "R-3m", "share_of_atoms": 0.833, "formation_energy_eV_per_atom": -2.229, "structure_is_from": "the Materials Project"}, {"formula": "CaCl2", "space_group": "Pbca", "share_of_atoms": 0.167, "formation_energy_eV_per_atom": -2.808, "structure_is_by_analogy": true}], "energy_above_that_mixture_meV_per_atom": 17}, "structure": {"cell": {"a": 6.402, "b": 11.088, "c": 11.845, "beta": 100.38}, "sites": [["Ca", "2a", 0, 0, 0], ["Mg", "2d", 0, 0.5, 0.5], ["Mg", "4g", 0, 0.3333, 0], ["Mg", "4h", 0, 0.1667, 0.5], ["Cl", "4i", 0.1275, 0, 0.3841], ["Cl", "4i", 0.3171, 0, 0.8787], ["Cl", "8j", 0.1287, 0.3336, 0.3853], ["Cl", "8j", 0.2192, 0.1788, 0.1213]], "relaxed_in": "r²SCAN+rVV10", "before_relaxation": {"source": "a calculated one from the Alexandria database", "space_group": "C2/m", "cell": {"a": 6.489, "b": 11.247, "c": 12.932, "beta": 90.17}, "sites": [["Ca", "2a", 0, 0, 0], ["Mg", "2d", 0, 0.5, 0.5], ["Mg", "4g", 0, 0.3334, 0], ["Mg", "4h", 0, 0.1667, 0.5], ["Cl", "4i", 0.166, 0, 0.3961], ["Cl", "4i", 0.3567, 0, 0.8904], ["Cl", "8j", 0.166, 0.3334, 0.3962], ["Cl", "8j", 0.1792, 0.1786, 0.1095]]}}, "notes_on_the_results": {"notes": ["Through its 6 Cl, Ca shares edges with 6 Mg. Through their 6 Cl, Mg1 and Mg3 each share edges with 6 Mg. Through its 6 Cl, Mg2 shares edges with 3 Ca and 3 Mg.", "The strongest bonds, judged by their lengths, form layers, and the shortest contact between those is Cl–Cl at 3.70 Å.", "The CaCl₂ in the mixture lies 10 meV per atom below a measured form, which is in space group Pnnm (COD 1011280).", "No moments survive from a start with parallel spins.", "Whether the band gap is direct is left open, since the calculated cell is nearly 3 copies of a smaller one, whose bands it folds together."]}, "run_times": {"relaxation_and_ground_state": ["The learned potential PET-MAD, first guess at the structure, which DFT may not use (18 atoms): 24 s on 4 vCPUs (Intel Xeon).", "r²SCAN+rVV10 single point (18 atoms, 24 k-points, spin-polarised): 5 s on 16 vCPUs (AMD EPYC).", "r²SCAN+rVV10 relaxation, 3 runs (18 atoms): from 9 s (24 k-points, 7 steps) to 11 s (108 k-points, 2 steps) on 16 vCPUs (Intel Xeon), summing to 30 s.", "r²SCAN+rVV10 single point with band energies (18 atoms, 24 k-points, bands at 72 k-points): 16 s on 16 vCPUs (Intel Xeon).", "r²SCAN+rVV10 single point with band energies (18 atoms, 24 k-points, bands at 5 k-points): 8 s on 4 vCPUs (AMD EPYC).", "Together these used 16 vCPU-minutes."]}}